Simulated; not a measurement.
{"formula": "Mg4P6N12Se", "space_group": "I-43m", "property": "surface energy and band edges", "of": {"face": "(2 1 1)", "terminations": ["half a plane of N, with N at 0.40 Å beneath it as cut", "half a plane of N, with 2 P at 0.63 Å beneath it as cut"]}, "method": {"name": "r²SCAN on a slab, with HSE06 for the band edges that are marked so", "program": "dft", "known_error": "In our tests on ten faces, ionisation energies were on average 0.4 eV off in HSE06 and 0.8 in r²SCAN, and up to 1.1 and 1.7 too low (MgO), and seven faces' affinities 0.3 and 0.4 eV off on average, and up to 0.9 and 1.2; the surface energy is untested."}, "notes": ["The band edges given are the crystal's own.", "Broken P–N bonds may be left dangling, and a face that rebonds can have a far lower energy and other band edges.", "The surface stress is rough: in our test on one face of a metal, it went from 0.8 to 1.9 N/m with the mesh and the thickness.", "The cut leaves half of one plane on each side, and a face that ends in a whole plane can have very different values.", "The cut breaks 4.7 Mg–N (2.06 Å), 4.7 P–N (1.63 Å) and 1.2 Mg–Se (2.55 Å) bonds per nm², for the two new faces together.", "The slab's two sides differ, so its energy and stress are their means, and any pair of numbers is in the order of the terminations.", "The slab is bare and stoichiometric. A learned potential (PET-OMat) chose its cut and starting positions, from which r²SCAN relaxed it, with its middle held. A reconstruction may have been missed.", "The remaining notes are on the crystal's structure and ground state.", "The gap in r²SCAN is typically 20 to 30% too narrow, by our tests."], "caution": "Some of these results are doubtful; see the notes after them.", "structure": {"cell": {"a": 8.331}, "sites": [["Mg", "8c", 0.177, 0.177, 0.177], ["P", "12d", 0.25, 0.5, 0], ["N", "24g", 0.1436, 0.1436, 0.4202], ["Se", "2a", 0, 0, 0]], "relaxed_in": "r²SCAN", "starting_structure": "a guess, made by putting other elements into another crystal's structure, and relaxing or resizing it with learned potentials", "slab": {"atoms": 138, "thickness_A": 20.4, "surface_cell": {"a": 7.21, "b": 11.78, "gamma": 90.0}}}, "values": {"mean_surface_energy_J_per_m2": 2.12, "ionisation_energy_eV": [6.62, 7.39], "electron_affinity_eV": [1.07, 1.84], "ionisation_energy_hse06_eV": [7.13, 7.91], "electron_affinity_hse06_eV": [0.83, 1.61], "work_function_eV": [5.57, 6.34], "mean_tensile_surface_stress_averaged_over_directions_N_per_m": -0.1, "outer_atoms_move_out_from_slab_middle_A": [{"N": 0.02}, {"N": -0.11}]}, "ground_state": {"method": "r²SCAN", "program": "dft", "energy_above_hull_meV_per_atom": 0, "magnetic_order": "none"}, "notes_on_the_results": {"notes": ["Relaxing moves Mg atoms by up to 1.1 Å, so the values are of a face that has rearranged, and may no longer end as it was cut.", "The slab has no gap, because its faces have states of their own or charge passes between them. Moments or a larger reconstruction could open a gap and lower the energy.", "HSE06 was run on a mesh that is coarse for a slab with no gap, so its band edges are less sure.", "Another cut of this face, which the learned potential puts about as low or lower, wasn't calculated to the end or failed a check."]}, "run_times": {"this_property": ["The learned potential PET-OMat, first guess at the structure, which DFT may not use (23 atoms): 10 s on 4 vCPUs (AMD EPYC).", "The learned potential PET-OMat, screening and relaxations of candidate slabs, 4 runs: from 2.0 min (at most 128 atoms, 1 face) to 7.6 min (at most 128 atoms, 6 faces) on 16 vCPUs, summing to 19 min.", "r²SCAN single point, 20 runs: from 18 s (69 atoms, 9 k-points, cell with vacuum) to 7.9 min (138 atoms, 40 k-points, cell with vacuum) on 16 vCPUs, summing to 34 min.", "r²SCAN single point, 4 runs: from 12 s (23 atoms, 54 k-points) to 42 s (69 atoms, 4 k-points, cell with vacuum) on 4 vCPUs (Intel Xeon), summing to 89 s.", "r²SCAN relaxation in a fixed cell, 7 runs (cell with vacuum): from 20 s (69 atoms, 4 k-points, 6 steps) to 6.9 min (138 atoms, 20 k-points, 8 steps) on 16 vCPUs, summing to 15 min.", "r²SCAN single point with band energies, 2 runs (cell with vacuum): 79 s (115 atoms, 9 k-points, bands at 16 k-points) and 2.3 min (138 atoms, 6 k-points, bands at 14 k-points) on 16 vCPUs (AMD EPYC).", "r²SCAN single point with band energies (23 atoms, 3×3×3 k-mesh, bands at 1 k-point): 8 s on 4 vCPUs (Intel Xeon).", "HSE06 single point with band energies (23 atoms, 3×3×3 k-mesh, bands at 2 k-points): 20 s on 16 vCPUs (AMD EPYC).", "HSE06 single point, 3 runs (cell with vacuum): from 78 s (69 atoms, 4 k-points) to 5.0 min (92 atoms, 6 k-points) on 16 vCPUs, summing to 8.7 min.", "Together these used 21 vCPU-hours.", "These runs were for 6 cuts of its faces together."]}}